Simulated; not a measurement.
{"formula": "Ag3NbTe2Se2", "space_group": "Cmm2", "property": "second-order optical susceptibility", "method": {"name": "r²SCAN perturbation theory to third order, for the electrons at low frequency with the ions held, on the structure from r²SCAN+rVV10", "program": "The DFT code, with our own scripts for the figures over directions", "known_error": "In our tests on CdTe, ZnGeP₂, GaAs and ZnO, whose gaps in r²SCAN are under 1.5 eV, the largest entries were 1.2, 1.2, 1.35 and 3.2 times those measured with infrared light (ZnO's by Zu et al., arXiv:2304.14532), and a smaller entry was far rougher."}, "notes": ["The response has local fields but no excitons, and keeps r²SCAN's own gap, which is about 1.2 eV on its k-mesh, though a mesh can miss the band edges.", "d is half of χ⁽²⁾, in Voigt's notation with x, y and z along a, b and c. Symmetry, and Kleinman's at low frequency, gives the entries that aren't listed, and all change sign in the inverted crystal.", "A powder's d is Kurtz and Perry's root mean square over orientations, which ignores phase matching. The largest d is a size, without its sign.", "The values leave out spin–orbit coupling.", "The remaining notes are on the crystal's structure and ground state.", "r²SCAN+rVV10 puts Cu's and Ag's filled d levels too high, so such a compound's gap is typically 0.6 to 1.1 eV too narrow, and can close."], "values": {"powder_d_pm_per_V": 8.73, "largest_d_with_pump_and_harmonic_polarised_alike_pm_per_V": 13.6, "light_polarised_for_that_d": "at θ = 59° from z and φ = 0° from x", "d_pm_per_V": {"d31": -13.2, "d33": 10.1, "d32": 2.48}, "refractive_indices_for_light_polarised": {"along a": 2.567, "along b": 2.528, "along c": 2.491}, "miller_ratio_pm_per_V": 0.056}, "structure": {"cell": {"a": 8.57, "b": 9.068, "c": 6.213}, "sites": [["Ag", "2a", 0, 0, 0], ["Ag", "4c", 0.25, 0.25, 0.4936], ["Nb", "2a", 0, 0, 0.499], ["Te", "4d", 0.2607, 0, 0.2481], ["Se", "4e", 0, 0.2218, 0.7291]], "relaxed_in": "r²SCAN+rVV10", "starting_structure": "a calculated one, made by putting other elements into a structure from the Materials Project or the Crystallography Open Database and relaxing it with the learned potential PET-OMat"}, "ground_state": {"method": "r²SCAN+rVV10", "program": "dft", "energy_above_hull_meV_per_atom": 75, "magnetic_order": "none"}, "notes_on_the_results": {"notes": ["Miller's ratio is the powder's d over the cube of the mean linear susceptibility. The run bounds its own numerical error at 0.26 pm/V in an entry of d."]}, "run_times": {"this_property": ["r²SCAN DFPT Raman tensors and χ⁽²⁾ with their ground state (8 atoms, 4×4×4 k-mesh, 6×6×6 k-mesh for the density and further k-points of its own for the field's response): 2.0 min on 16 vCPUs (AMD EPYC)."]}}